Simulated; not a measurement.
{"formula": "Mn2FeSnN", "space_group": "P4/mmm", "property": "plasma frequency and Fermi velocity", "method": {"name": "r²SCAN", "program": "The DFT code and BoltzTraP2 26.3.1", "known_error": "In our tests on 28 metals, its plasma frequencies missed the measured ones by 13% in the median and were mostly too high, most of all in the magnets Fe and FeSn, at 1.7 and 2.6 times the measured."}, "notes": ["BoltzTraP2 interpolated the bands from 468 irreducible k-points. The sums over the Fermi surface are at 300 K, without spin–orbit coupling. The plasma frequency is Drude's, unscreened. All electrons are taken to have one mean free path λ, which isn't calculated. Correlations that make electrons heavier are left out.", "These are the figures of the magnetic order that is given, and can change much with that order.", "The remaining notes are on the crystal's structure and ground state.", "r²SCAN can give a metal moments that are too large, or that the real one lacks, and can choose the wrong order.", "r²SCAN's large moments on Mn made several metals' volumes over 5% too large in our tests.", "r²SCAN puts the magnetic metals Cr, Fe and Co too low in energy beside many of their compounds, so this crystal's energy above the hull may be too high."], "caution": "The crystal's structure or ground state is in some doubt; see the notes after the results.", "structure": {"cell": {"a": 4.128, "c": 3.877}, "sites": [["Mn", "2e", 0, 0.5, 0.5], ["Fe", "1a", 0, 0, 0], ["Sn", "1c", 0.5, 0.5, 0], ["N", "1b", 0, 0, 0.5]], "relaxed_in": "r²SCAN", "starting_structure": "a calculated one from the Alexandria database"}, "values": {"plasma_frequency_eV": 3.64, "rms_fermi_velocity_1e5_m_per_s": 4.37, "resistivity_times_mean_free_path_1e-16_ohm_m2": 17.5, "lowest_plasma_frequency_eV": 3.51, "highest_plasma_frequency_eV": 3.71, "resistivity_times_mean_free_path_along_best_axis_1e-16_ohm_m2": 17.1, "resistivity_times_mean_free_path_along_worst_axis_1e-16_ohm_m2": 18.5, "spin_polarisation_of_current_percent": 30}, "ground_state": {"method": "r²SCAN", "program": "dft", "energy_above_hull_meV_per_atom": 95, "magnetic_order": "ferrimagnetic", "kind_of_order_is_decided_in_this_method": false}, "notes_on_the_results": {"notes": ["The plasma frequency is 3.71 eV in the ab plane and 3.51 along c, with a root mean square of 3.64.", "The resistivity times λ is 17.1 × 10⁻¹⁶ Ω m² in the ab plane and 18.5 along c, with a harmonic mean of 17.5.", "The mean plasma frequency is 2.93 eV for the majority spin and 2.16 eV for the minority spin, which add in squares. In these sums the two spins have 0.16 and 0.20 states per eV and atom, with root-mean-square velocities of 5.29 and 3.47 × 10⁵ m/s. With one relaxation time, the current's spin polarisation is 30%, in favour of the majority spin.", "The remaining notes are on the crystal's structure and ground state.", "The magnetic order is undecided, since most of the net moment is that of Fe spins, alone or in chains or layers, on which the other spins' couplings largely cancel, and no order was obtained that differs only in that these alternate.", "In its magnetic order, a distortion strains the crystal by up to 0.8%, which is averaged out in the structure that is given."]}, "run_times": {"this_property": ["r²SCAN single point with band energies, 3 runs (5 atoms, 1,296 k-points, spin-polarised): from 7 s (bands at 189 k-points) to 17 s (bands at 468 k-points) on 16 vCPUs, summing to 40 s.", "BoltzTraP2, band interpolation and Boltzmann transport, 2 runs (5 atoms): 9 s (9 bands, 189 irreducible k-points) and 11 s (8 bands, 468 irreducible k-points) on 4 vCPUs (Intel Xeon).", "Together these used 12 vCPU-minutes."]}}